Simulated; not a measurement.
{"formula": "Cr2SiO4", "space_group": "Fddd", "property": "effective masses", "method": {"name": "r²SCAN+U without spin–orbit coupling or phonons, as the bare bands' conductivity masses, averaged over each edge's carriers at 300 K", "program": "The DFT code and BoltzTraP2 26.3.1"}, "notes": ["A carrier's mass is the harmonic mean over directions.", "The distance to the next band is the least at one k-point, among the states within 0.1 eV of the edge.", "The moments are held in their order, which a real crystal may have lost at 300 K. Another order, even of nearly the same energy, can halve or double a heavy mass.", "These masses can depend strongly on the U, and with the same U two codes differed by a quarter in one of our tests. Real carriers in such a crystal may hop as small polarons, which are left out.", "Coordinates of k are in the reciprocal axes of the conventional cell.", "The remaining notes are on the crystal's structure and ground state.", "In our tests on oxides, the gap in r²SCAN with a U missed measured ones by 0.5 eV on average, and was about as often too wide as too narrow.", "r²SCAN+U can choose the wrong magnetic order, or give one to a crystal that really has none."], "caution": "Some of these results are doubtful; see the notes after them.", "values": {"electron_mass_mₑ": 1.9, "electron_masses_by_direction_mₑ": {"along a": 1.1, "along b": 1.7, "along c": 7.1}, "electron_density_of_states_mass_mₑ": 2.0, "effective_density_of_conduction_states_at_300_K_per_cm3": 6.8e+19, "conduction_bottom_at": "Γ", "distance_to_the_next_conduction_band_of_its_spin_eV": 0.06, "hole_mass_mₑ": 5.3, "hole_masses_by_direction_mₑ": {"along c": 3.2, "along b": 4.3, "along a": 42}, "hole_density_of_states_mass_mₑ": 12, "effective_density_of_valence_states_at_300_K_per_cm3": 1e+21, "valence_top_at": "Γ", "distance_to_the_next_valence_band_of_its_spin_eV": 0.0}, "structure": {"origin_choice": 2, "cell": {"a": 5.685, "b": 9.686, "c": 11.18}, "sites": [["Cr", "16f", 0.125, 0.4826, 0.125], ["Si", "8a", 0.125, 0.125, 0.125], ["O", "32h", 0.0434, 0.2706, 0.4509]], "relaxed_in": "r²SCAN+U (U = 1 eV on Cr)", "starting_structure": "a measured one from the Crystallography Open Database"}, "ground_state": {"method": "r²SCAN+U", "program": "dft", "energy_above_hull_meV_per_atom": 90, "magnetic_order": "antiferromagnetic"}, "notes_on_the_results": {"notes": ["HSE06 puts the valence top near k = (0.8, 0, 0), so the holes' masses may differ from these.", "The remaining notes are on the crystal's structure and ground state.", "The lowest calculated mixture of competing phases rests on the fitted energy of Cr, with which that metal's compounds are usually off by 0.1 eV for each of its atoms, and seldom by over 0.3. Alloys and other metal-rich compounds of Cr are left out in r²SCAN+U, and one of them might lower the mixture."], "on_the_method": {"known_error": "We have no test on magnets or on bands as narrow as its holes', whose masses depend strongly on the functional and the U, and whose real carriers often hop as small polarons."}}, "run_times": {"this_property": ["r²SCAN+U single point with band energies, 6 runs (14 atoms, 240 k-points, spin-polarised): from 22 s (bands at 1 k-point) to 56 s (bands at 320 k-points) on 16 vCPUs (AMD EPYC), summing to 4.0 min.", "BoltzTraP2, band interpolation and Boltzmann transport (14 atoms, 12 bands, 445 irreducible k-points): 11 s on 4 vCPUs (Intel Xeon).", "Together these used 64 vCPU-minutes."]}}